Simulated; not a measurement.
{"formula": "K2BaOsO5", "space_group": "Immm", "property": "band gap", "method": {"name": "HSE06, without phonons or spin–orbit coupling", "program": "dft", "known_error": "In our one test on a magnet of a 4d or 5d metal HSE06's gap was about 2 eV wider than the measured one, and in 44 magnetic insulators of 3d metals it missed by 0.7 eV on average."}, "notes": ["Whether the gap is direct is judged in the zone of the magnetic cell, which is twice as large as the crystal's primitive cell and folds its bands.", "Spin–orbit coupling, which is left out, may change this gap.", "An atomic sphere holds only a third to three quarters of a 4d or 5d ion's spin.", "The remaining notes are on the crystal's structure and ground state.", "The magnetic orders were compared without spin–orbit coupling, which is strong on Os, and can change which is lowest.", "r²SCAN can choose the wrong magnetic order, or give one to a crystal that really has none."], "caution": "Some of these results are doubtful; see the notes after them.", "values": {"band_gap_eV": 1.27, "gap_type": "indirect", "least_direct_gap_eV": 1.44, "band_gap_with_spin_orbit_eV": null, "sizes_of_the_largest_moments_within_atomic_spheres_μB": {"Os": 0.84}}, "structure": {"cell": {"a": 3.883, "b": 5.896, "c": 12.534}, "sites": [["K", "4i", 0, 0, 0.2812], ["Ba", "2b", 0, 0.5, 0.5], ["Os", "2d", 0.5, 0, 0.5], ["O", "2c", 0.5, 0.5, 0], ["O", "8l", 0, 0.2688, 0.1069]], "relaxed_in": "r²SCAN", "starting_structure": "a calculated one from the Alexandria database"}, "ground_state": {"method": "r²SCAN", "program": "dft", "energy_above_hull_meV_per_atom": 0, "band_gap_eV": 0.19, "band_gap_with_spin_orbit_eV": 0.24, "magnetic_order": "antiferromagnetic"}, "notes_on_the_results": {"notes": ["HSE06 can hold up moments and open a false gap in a compound of a 4d or 5d metal that is really a metal, as many ruthenates and molybdates are.", "HSE06 with spin–orbit coupling isn't set up here for magnets. The change that the coupling makes in r²SCAN would leave a gap of 1.32 eV, but what it does to this partly filled shell there needn't hold in HSE06."]}, "run_times": {"this_property": ["HSE06 single point with band energies, 2 runs (18 atoms, 3×3×3 k-mesh, spin-polarised): 21 s (bands at 5 k-points) and 62 s (bands at 6 k-points) on 16 vCPUs."]}}